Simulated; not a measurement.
{"formula": "FeReF6", "space_group": "C2/m", "property": "effective masses", "method": {"name": "r²SCAN+U without spin–orbit coupling or phonons, as the bare bands' conductivity masses, averaged over each edge's carriers at 300 K", "program": "The DFT code and BoltzTraP2 26.3.1"}, "notes": ["A carrier's mass is the harmonic mean over directions.", "The distance to the next band is the least at one k-point, among the states within 0.1 eV of the edge.", "A density-of-states mass is that of one band with both spins which would hold as many carriers.", "Spin–orbit coupling on its heavy atoms can change the masses markedly.", "The moments are held in their order, which a real crystal may have lost at 300 K. Another order, even of nearly the same energy, can halve or double a heavy mass.", "These masses can depend strongly on the U, and with the same U two codes differed by a quarter in one of our tests. Real carriers in such a crystal may hop as small polarons, which are left out.", "Coordinates of k are in the reciprocal axes of the conventional cell.", "The remaining notes are on the crystal's structure and ground state.", "With spin–orbit coupling a gap in r²SCAN+U is usually too narrow, so it needn't be nearer the real one than the gap without.", "The magnetic orders were compared without spin–orbit coupling, which is strong on Re, and can change which is lowest.", "r²SCAN+U can choose the wrong magnetic order, or give one to a crystal that really has none."], "caution": "Some of these results are doubtful; see the notes after them.", "values": {"electron_mass_mₑ": 10, "electron_masses_by_direction_mₑ": {"along b": 7.2, "at 2° from a": 9.0, "at 2° from the normal to the ab plane": 19}, "electron_density_of_states_mass_mₑ": 5.1, "effective_density_of_conduction_states_at_300_K_per_cm3": 2.9e+20, "conduction_bottom_at": "zone-boundary point k = (1, 0, 0)", "distance_to_the_next_conduction_band_of_its_spin_eV": 0.03, "distance_to_the_conduction_bottom_of_the_other_spin_eV": 0.92, "hole_mass_mₑ": 7.4, "hole_masses_by_direction_mₑ": {"along b": 5.9, "at 8° from c": 6.4, "at 8° from the normal to the bc plane": 13}, "hole_density_of_states_mass_mₑ": 5.5, "effective_density_of_valence_states_at_300_K_per_cm3": 3.2e+20, "valence_top_at": "Γ", "distance_to_the_next_valence_band_of_its_spin_eV": 0.3, "distance_to_the_valence_top_of_the_other_spin_eV": 2.21}, "structure": {"cell": {"a": 9.203, "b": 5.744, "c": 5.237, "beta": 124.15}, "sites": [["Fe", "2a", 0, 0, 0], ["Re", "2d", 0, 0.5, 0.5], ["F", "4i", 0.2587, 0, 0.3916], ["F", "8j", 0.0631, 0.2586, 0.8096]], "relaxed_in": "r²SCAN+U (U = 2.5 eV on Fe)", "starting_structure": "a calculated one from the Alexandria database"}, "ground_state": {"method": "r²SCAN+U", "program": "dft", "energy_above_hull_meV_per_atom": 9, "magnetic_order": "ferrimagnetic"}, "notes_on_the_results": {"notes": ["HSE06 puts the valence top near k = (0.2, 0, 0), so the holes' masses may differ from these.", "The remaining notes are on the crystal's structure and ground state.", "The crystal lies 9 meV per atom above another structure of this formula, one from our own calculations in space group P-1.", "The crystal has moments on Re, which has no U, and in our tests on such compounds the gap in r²SCAN+U was typically a third of HSE06's."], "on_the_method": {"known_error": "We have no test on magnets or on bands as narrow as its electrons' and holes', whose masses depend strongly on the functional and the U, and whose real carriers often hop as small polarons."}}, "run_times": {"this_property": ["r²SCAN+U single point with band energies, 5 runs (8 atoms, 7×7×7 k-mesh, spin-polarised): from 9 s (bands at 1 k-point) to 21 s (bands at 320 k-points) on 16 vCPUs (AMD EPYC), summing to 76 s.", "BoltzTraP2, band interpolation and Boltzmann transport (8 atoms, 6 bands, 397 irreducible k-points): 5 s on 4 vCPUs (AMD EPYC).", "Together these used 21 vCPU-minutes."]}}